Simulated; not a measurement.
{"formula": "Ag2CdGeTe2Se2", "space_group": "Fmm2", "property": "Bader charges", "method": {"name": "r²SCAN+rVV10, with Bader's analysis of the density", "program": "our DFT code", "known_error": "In our tests on over 100 crystals, our DFT code's and VASP's mean charges of an element differed by 0.01 e in the median, and by about 0.3 e at most, in perchlorates, where our DFT code's match a calculation with all the electrons."}, "notes": ["A Bader charge is not an oxidation state: in a salt it's usually smaller, and in an alloy it also counts how the atoms share the space.", "Our own script averages the atoms' charges, and gives any maximum of the density on a bond between two like atoms of a non-metal or metalloid to those atoms.", "Electrons between the atoms, as in an electride, count as an atom's unless the density has a maximum there.", "The values leave out spin–orbit coupling.", "The remaining notes are on the crystal's structure and ground state.", "r²SCAN+rVV10 puts Cu's and Ag's filled d levels too high, so such a compound's gap is typically 0.6 to 1.1 eV too narrow, and can close."], "values": {"mean_charges_e": {"Ag": 0.23, "Cd": 0.71, "Ge": 0.75, "Te": -0.33, "Se": -0.62}, "mean_basin_volumes_Å3": {"Ag": 24.2, "Cd": 23.7, "Ge": 18.6, "Te": 38.4, "Se": 31.2}}, "structure": {"cell": {"a": 8.509, "b": 8.783, "c": 12.304}, "sites": [["Ag", "8b", 0.25, 0.25, 0], ["Cd", "4a", 0, 0, 0.228], ["Ge", "4a", 0, 0, 0.7314], ["Te", "8c", 0, 0.2349, 0.8582], ["Se", "8d", 0.2265, 0, 0.6141]], "relaxed_in": "r²SCAN+rVV10", "starting_structure": "a calculated one from the Open Quantum Materials Database"}, "ground_state": {"method": "r²SCAN+rVV10", "program": "our DFT code", "energy_above_hull_meV_per_atom": 44, "magnetic_order": "none"}, "run_times": {"this_property": ["Our DFT code, r²SCAN+rVV10 single point with Bader charges (8 atoms, 400 k-points): 19 s on 16 vCPUs (AMD EPYC)."]}}